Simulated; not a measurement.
{"formula": "WIr2Al8", "space_group": "Immm", "property": "orbital make-up of the electronic states", "method": {"name": "r²SCAN, with Löwdin's projections of the states", "program": "our DFT code", "known_error": "In our tests on 61 crystals, our DFT code and VASP agreed within 0.05 eV on a centre and 1 point on a share nine times in ten, but another choice of orbitals often changes a share by 10 to 60% of itself, and typically moves a centre by 0.1 eV, or by 0.3 for an early metal's d and 0.7 for a metal's p."}, "notes": ["Our DFT code projects the states on free atoms' orbitals, made orthogonal by Löwdin's method, and our own script averages over energy, so counts and shares are approximate.", "A shell's centre is the mean energy of the middle 80% of its filled states, over all its element's atoms, and its marks are the means around their 10% and 90% points. Its count includes its share of the bonds, so a formally empty shell has one too.", "Energies are from the Fermi level, and states are counted down to −12 eV, or −17 for W 5d and Al 3p. A shell may have gaps between its marks, so its centre is a mean and needn't be a level. Weight in a distant band can pull a mark far out, and the centre too.", "Densities of states are of both spins, and are converged to about 5%, except beside narrow peaks and in dips. Those at the Fermi level are averaged over about 0.1 eV, so beside a steep edge they take in its tail.", "The rest of the states lies in shells that aren't named, such as most elements' outer s, or in no orbital, as between the atoms. Most metals' empty p shells aren't projected on, so their neighbours' counts and shares take in part of that weight.", "These states are calculated without spin–orbit coupling, which would split Ir 5d and W 5d.", "The remaining notes are on the crystal's structure and ground state.", "The magnetic orders were compared without spin–orbit coupling, which is strong on W, and can change which is lowest.", "r²SCAN can give a metal moments that are too large, or that the real one lacks, and can choose the wrong order."], "caution": "The crystal's structure or ground state is in some doubt; see the notes after the results.", "values": {"filled_shells": {"W 5d": {"electrons_per_atom": 5.5, "centre_eV": -2.75, "lower_mark_eV": -5.8, "upper_mark_eV": -1.0}, "Ir 5d": {"electrons_per_atom": 8.2, "centre_eV": -3.89, "lower_mark_eV": -6.1, "upper_mark_eV": -2.0}, "Al 3p": {"electrons_per_atom": 2.1, "centre_eV": -4.73, "lower_mark_eV": -9.0, "upper_mark_eV": -1.4}}, "states_at_the_fermi_level_per_eV_per_atom": 0.15, "mean_states_per_eV_per_atom_in_ranges_from_the_fermi_level": {"−1.5 to 0 eV": 0.25, "−0.3 to 0 eV": 0.13, "0 to 0.3 eV": 0.17, "0 to 1.5 eV": 0.32}, "shares_at_the_fermi_level_percent": {"Al 3p": 49, "Ir 5d": 17, "W 5d": 17, "the rest": 17}, "states_at_the_fermi_level_per_eV_per_atom_of_its_element": {"W 5d": 0.28, "Ir 5d": 0.14, "Al 3p": 0.098}}, "structure": {"cell": {"a": 4.047, "b": 7.413, "c": 11.056}, "sites": [["W", "2a", 0, 0, 0], ["Ir", "4i", 0, 0, 0.2999], ["Al", "4h", 0, 0.1896, 0.5], ["Al", "4j", 0.5, 0, 0.1507], ["Al", "8l", 0, 0.2802, 0.1595]], "relaxed_in": "r²SCAN", "starting_structure": "a calculated one from the Alexandria database"}, "ground_state": {"method": "r²SCAN", "program": "our DFT code", "energy_above_hull_meV_per_atom": 17, "magnetic_order": "antiferromagnetic", "kind_of_order_is_decided_in_this_method": false}, "notes_on_the_results": {"notes": ["Within 1.5 eV of the Fermi level the density of states, per eV and atom and averaged over about 0.1 eV, is highest (0.49) at +1.20 eV. Within 1.5 eV of the Fermi level it is lowest (0.12) at −0.20 eV.", "The remaining notes are on the crystal's structure and ground state.", "The magnetic order is undecided, since the lowest states are too close to rank with confidence."]}, "run_times": {"this_property": ["Our DFT code, r²SCAN single point with density of states (22 atoms, 9×9×9 k-mesh, 17×17×17 k-mesh for the density of states, spin-polarised): 6.2 min on 16 vCPUs (AMD EPYC)."]}}